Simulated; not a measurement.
{"formula": "Fe2NiAl4", "space_group": "I4/mmm", "property": "altermagnetism and spin splitting", "method": {"name": "r²SCAN", "program": "The DFT code and BoltzTraP2 26.3.1", "known_error": "Its classing of a given order agreed with a second analysis for all 137 antiferromagnets in our tests, and r²SCAN overstated the largest splitting by 40% in the one metal that we set against photoemission (Yang et al., arXiv:2405.12575)."}, "notes": ["The remaining notes are on the crystal's structure and ground state.", "r²SCAN puts the magnetic metals Cr, Fe and Co too low in energy beside many of their compounds, so one that has been made can seem unstable, most of all where that element is among its competing phases.", "r²SCAN can give a metal moments that are too large, or that the real one lacks, and can choose the wrong order."], "values": {"is_altermagnet": true, "largest_spin_moment_within_a_sphere_μB": 2.01, "wave_type": "d", "mean_splitting_in_the_top_1_eV_of_filled_states_eV": 0.072, "mean_splitting_in_the_bottom_1_eV_of_empty_states_eV": 0.11, "largest_splitting_in_those_filled_states_eV": 0.523, "largest_spin_polarisation_of_a_current_percent": 31, "is_clearly_below_other_sorts_of_order": null, "best_other_order_less_best_altermagnet_meV_per_magnetic_atom": 124}, "structure": {"cell": {"a": 5.767, "c": 5.691}, "sites": [["Fe", "4c", 0, 0.5, 0], ["Ni", "2a", 0, 0, 0], ["Al", "8f", 0.25, 0.25, 0.25]], "relaxed_in": "r²SCAN", "starting_structure": "a calculated one from the Alexandria database"}, "ground_state": {"method": "r²SCAN", "program": "dft", "energy_above_hull_meV_per_atom": 77, "magnetic_order": "antiferromagnetic"}, "notes_on_the_results": {"notes": ["In the calculated order, spins are opposed in all of the Fe–Fe pairs at 2.85 Å and in all at 4.08 Å. The real crystal's pattern can be another.", "It is an altermagnet, of d-wave type. No translation or inversion takes one spin's atoms to the other's, but a fourfold rotation does. So the two spins' bands are split, with a sign that changes across two surfaces through Γ. Of the orders that were searched, the best that isn't an altermagnet lies 124 meV per Fe higher. An order that alternates from cell to cell is no altermagnet. For each of the 3 distinct ways to double the cell, the one that is most like this order was also run, with no atom moved from this order's own relaxed structure. The lowest of those, which alternates across the (100) planes, lies 165 meV per Fe higher. The energy that is given for the best other order counts the lowest of the doubled cells too.", "The splittings leave out spin–orbit coupling, and are between each band and the same band of the other spin at its k-point. A mean splitting is over a mesh of 1,009 k-points that is skewed to keep off the planes where symmetry allows no splitting. The largest splitting found in the top 1 eV of the filled states is 0.52 eV, between −1.40 and −0.87 eV from the Fermi level, at a point near k = (0.61, 0, 0.38). Bands are paired in order of energy, which understates a splitting where they cross. By BoltzTraP2, at 300 K and with one relaxation time for both spins, a current is polarised by up to 31%, one way along [0 1 0] and the other way along [1 0 0]. Here k is in the reciprocal axes of the conventional cell."]}, "run_times": {"this_property": ["r²SCAN single point with band energies (7 atoms, 864 k-points, bands at 504 k-points, spin-polarised): 12 s on 16 vCPUs (AMD EPYC).", "BoltzTraP2, band interpolation and Boltzmann transport for one spin (7 atoms, 7 bands, 1,136 irreducible k-points): 13 s on 16 vCPUs (Intel Xeon).", "r²SCAN single point, 2 runs (spin-polarised): 15 s (7 atoms, 8×8×8 k-mesh) and 22 s (14 atoms, 256 k-points) on 4 vCPUs (AMD EPYC).", "r²SCAN single point, 2 runs (14 atoms, 256 k-points, spin-polarised): 14 to 17 s each on 16 vCPUs (AMD EPYC).", "Together these used 17 vCPU-minutes."]}}